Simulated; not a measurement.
{"formula": "SrPd2Ga4", "space_group": "Pnma", "property": "relaxed structure and formation energy", "method": {"name": "r²SCAN", "program": "dft", "known_error": "On alloys and other crystals with few anions or none in our tests, it missed measured formation enthalpies by 0.05 eV per atom and volumes by 1.5% on average. Its competing phases and elements may have used any of our builds. Put on one zero, their energies agreed within 0.13 meV per atom in nine of ten, but about one magnetic run in fifty ended in another state."}, "notes": ["A learned potential took the relaxation's first steps, and DFT finished it. No distortion of lower symmetry was looked for, except any that an order of spins or orbitals brings, so the crystal may be unstable against one.", "The hull is built from a list of measured and predicted phases of these elements, in the same method. Most of those were relaxed by a learned potential and then loosely by DFT, which in a few left the potential's cell as it was.", "In our tests the cohesive energies of 22 transition metals missed by 0.4 eV per atom on average, and a compound carries its elements' errors in proportion.", "The states at the Fermi level are averaged over about 0.1 eV.", "A label such as Pd1 counts that element's sites, in the structure's order.", "The formation energy is relative to fcc Sr (ferromagnetic in r²SCAN, unlike the real metal; the moments lower that metal by about 8 meV per Sr atom), fcc Pd (ferromagnetic in r²SCAN, unlike the real metal; the moments lower that metal by about 10 meV per Pd atom) and α-Ga.", "Our list of phases has no other structure of this formula, so none was compared."], "structure": {"cell": {"a": 17.465, "b": 4.219, "c": 7.249}, "sites": [["Sr", "4c", 0.1157, 0.25, 0.0211], ["Pd", "4c", 0.2353, 0.25, 0.5517], ["Pd", "4c", 0.4646, 0.25, 0.8414], ["Ga", "4c", 0.0952, 0.25, 0.4947], ["Ga", "4c", 0.2994, 0.25, 0.2364], ["Ga", "4c", 0.3129, 0.25, 0.8502], ["Ga", "4c", 0.4554, 0.25, 0.2209]], "relaxed_in": "r²SCAN", "before_relaxation": {"source": "a calculated one from the Alexandria database", "space_group": "Pnma", "cell": {"a": 17.608, "b": 4.253, "c": 7.343}, "sites": [["Sr", "4c", 0.1166, 0.25, 0.0217], ["Pd", "4c", 0.236, 0.25, 0.5505], ["Pd", "4c", 0.4636, 0.25, 0.8395], ["Ga", "4c", 0.095, 0.25, 0.4962], ["Ga", "4c", 0.2999, 0.25, 0.2349], ["Ga", "4c", 0.3121, 0.25, 0.8494], ["Ga", "4c", 0.4557, 0.25, 0.2252]]}}, "values": {"formation_energy_eV_per_atom": -0.626, "energy_above_hull_meV_per_atom": 32, "cohesive_energy_eV_per_atom": 3.68, "band_gap_eV": 0.0, "states_at_fermi_level_per_eV_per_atom": 0.3, "unenhanced_sommerfeld_coefficient_mJ_per_K2_per_mol_of_atoms": 0.71, "density_g_per_cm3": 7.2, "volume_Å3_per_atom": 19.08, "magnetic_order": "none", "dimensions_of_bonding": 3, "is_polar": false, "nearest_neighbours_Å": {"Pd–Ga": 2.48, "Sr–Ga": 3.27}, "neighbours": {"Sr": "10 Ga at 3.27 to 3.66 Å and 5 Pd (2 at 3.36, 2 at 3.44 and 1 at 3.72 Å)", "Pd1": "7 Ga at 2.48 to 2.70 Å and 2 Sr at 3.36 Å", "Pd2": "7 Ga at 2.57 to 2.76 Å, 2 Pd at 3.36 Å and 3 Sr (2 at 3.44 and 1 at 3.72 Å)", "Ga1": "4 Pd (1 at 2.48, 1 at 2.57 and 2 at 2.60 Å), 5 Ga (2 at 2.81, 2 at 2.85 and 1 at 2.90 Å) and 1 Sr at 3.45 Å [2 more Ga at 3.30 Å]", "Ga2": "3 Pd (1 at 2.55 and 2 at 2.57 Å), 6 Ga at 2.73 to 3.30 Å and 3 Sr (2 at 3.30 and 1 at 3.57 Å)", "Ga3": "4 Pd (1 at 2.55, 1 at 2.65 and 2 at 2.70 Å), 5 Ga (1 at 2.81, 2 at 2.85 and 2 at 3.00 Å) and 3 Sr (2 at 3.42 and 1 at 3.66 Å)", "Ga4": "3 Pd (2 at 2.57 and 1 at 2.76 Å), 4 Ga (1 at 2.73, 2 at 2.81 and 1 at 2.90 Å) and 3 Sr (2 at 3.27 and 1 at 3.37 Å)"}, "lowest_mixture_of_other_formulas": [{"formula": "SrPdGa3", "space_group": "Cmcm", "share_of_atoms": 0.714, "formation_energy_eV_per_atom": -0.659, "structure_is_from": "the Materials Project"}, {"formula": "PdGa", "space_group": "P2_13", "share_of_atoms": 0.286, "formation_energy_eV_per_atom": -0.656, "structure_is_from": "the Materials Project"}], "energy_above_that_mixture_meV_per_atom": 32}, "notes_on_the_results": {"notes": ["No moments survive from a start with parallel spins."]}, "run_times": {"relaxation_and_ground_state": ["The learned potential PET-MAD, first guess at the structure, which DFT may not use (28 atoms): 17 s on 4 vCPUs (AMD EPYC).", "r²SCAN single point (28 atoms, 16 k-points, spin-polarised): 79 s on 4 vCPUs (Intel Xeon).", "r²SCAN single point, 3 runs (28 atoms): from 18 s (70 k-points, light settings) to 42 s (70 k-points, spin-polarised, light settings) on 16 vCPUs (Intel Xeon), summing to 98 s.", "r²SCAN relaxation (28 atoms, 84 k-points, 5 steps): 59 s on 16 vCPUs (Intel Xeon).", "r²SCAN single point with band energies (28 atoms, 100 k-points, bands at 118 k-points): 72 s on 16 vCPUs (Intel Xeon).", "Together these used 67 vCPU-minutes."]}}